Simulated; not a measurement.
{"material": "TiZn₃ on CdZnTe₂(001)", "family": "metallic compounds on III–V and II–VI semiconductors", "design": {"semiconductor": "CdZnTe2", "face": "(001)", "contact": "TiZn3"}, "name": "TiZn₃ on CdZnTe₂(001)", "semiconductor": "CdZnTe2", "semiconductor_face": "(001)", "contact": "TiZn3", "contact_structure": "relaxed from COD 1527931", "contact_space_group": "Pm-3m", "spin": "none, so any magnetic order is left out", "terminating_element": null, "segregated_element": null, "method": "Periodic cells of alternating semiconductor and contact, each with two interfaces and its own orientation of the contact, which takes the strain. The learned potential PET-MAD chose each cell's endings and arrangement. Our DFT code then relaxed all but the semiconductor's middle in r²SCAN (with that build's own PAW datasets, at 480 eV). That build's own runs of the bulk crystals set its energies and levels against tables of the crystals' lattices, energies of formation and HSE06 band edges. Those tables and the comparison with measurements were made beforehand, with older builds of our DFT code. A barrier joins r²SCAN's Fermi level to the bulk's HSE06 band edges through the electrostatic potential in that middle, with spin–orbit coupling in the valence edge. It and the interface energy are means of the cell's two interfaces. The interface energy is against the bulk semiconductor and the strained contact, whose strain energy is the learned potential's, at the chemical potentials given, which are in the middle of any range that is left free, and against the pure element for any added atoms. That with no reservoir has each cell at the potentials that favour it least, of those that the two crystals allow with the difference between the two mixed elements held as given. A relaxation has settled once its forces are under 0.12 eV/Å and the next step promises under 0.03 eV, or once they are under 0.35 eV/Å and two steps have gained under 0.03 eV.", "check_against_measurements": {"summary": "This method failed its comparison with measurements on such contacts. Against 47 published barriers of cleanly laid contacts on III–V crystals, nearly all pure metals and two on an antimony-covered face, it was 0.30 eV off (root mean square), and 0.19 eV too low on average. The difference between two contacts on one crystal was 0.22 eV off, which is worse than the 0.17 eV of predicting none, though the difference between two semiconductors under one metal did beat that. These compounds, the ordered alloys and interface energies are unchecked. So these values are this method's, and aren't known to be a real contact's.", "properties": {}}, "notes": ["with one cell, the barrier is that of the arrangement found, and another search could give a different one", "every interface is clean and at 0 K; the search lets the outer 3 to 4 Å of each crystal mix, which for a reactive metal can take up most or all of the contact, as that may be only 11 Å thick", "the search is short and can miss the lowest arrangement, and the barriers have no image lowering or band bending", "the k-mesh is shifted to leave out the zone's centre, so states at a band's very edge aren't sampled; a negative barrier means that the Fermi level lies in the band, and its size is rough", "VASP supplied the band edges' small steps from the k-mesh to the true extrema, and the spin–orbit shift", "the two mixed elements' chemical potentials differ as the energies of formation of CdTe and ZnTe do, or as nearly as the contact allows", "CdZnTe₂ is an ordered crystal, which stands for the alloy with equal parts", "a parent compound's calculated gap is 0.2 to 0.4 eV too narrow, so this crystal's is probably narrower than the real alloy's", "the comparison with measurements above has no II–VI crystal; in a separate one, electron barriers on ZnS, ZnTe and CdTe were nearly 0.4 eV too low"], "caution": "Some of these results are doubtful; see the notes after them.", "electron_barrier_eV": 0.61, "hole_barrier_eV": 0.86, "hse06_band_gap_eV": 1.48, "interface_energy_J_per_m2": 0.87, "interface_energy_with_no_reservoir_J_per_m2": 1.01, "values_are": "means over the cells", "cells_without_a_result": 0, "barrier_standard_error_eV": 0.14, "barrier_standard_error_is": "from the 0.14 eV by which such a contact's cells usually scatter", "chemical_potentials_against_the_elements_eV": {"Cd": -0.15, "Zn": -0.15, "Te": -0.96, "Ti": -0.44}, "cells": [{"contact_face": "(100)", "contact_strains_percent": [3.0, 3.0], "area_angstrom2": 79.8, "formula": "Cd16Te32Ti15Zn70", "electron_barrier_eV": 0.61, "hole_barrier_eV": 0.86, "interface_energy_J_per_m2": 0.87, "rough_electron_barriers_at_the_semiconductors_upper_and_lower_faces_from_the_field_in_its_middle_eV": [0.52, 0.71], "k_mesh": [4, 4, 1], "largest_force_eV_per_angstrom": 0.038, "relaxation_settled": true, "thickest_mixed_layer_angstrom": 0.0, "contact_atoms": 70, "contact_atoms_over_3.6_angstrom_from_the_semiconductors": 44, "structure_from_the_learned_potential": {"lattice_angstrom": [[8.936, -0.0, 0.0], [-0.0, 8.936, 0.0], [2.432, -2.167, 38.705]], "species": ["Ti", "Ti", "Zn", "Ti", "Zn", "Zn", "Zn", "Zn", "Ti", "Ti", "Zn", "Zn", "Zn", "Zn", "Zn", "Zn", "Zn", "Zn", "Zn", "Zn", "Zn", "Te", "Te", "Te", "Te", "Cd", "Cd", "Cd", "Cd", "Te", "Te", "Te", "Te", "Zn", "Zn", "Zn", "Zn", "Te", "Te", "Te", "Te", "Cd", "Cd", "Cd", "Cd", "Te", "Te", "Te", "Te", "Zn", "Zn", "Zn", "Zn", "Te", "Te", "Te", "Te", "Cd", "Cd", "Cd", "Cd", "Te", "Te", "Te", "Te", "Zn", "Zn", "Zn", "Zn", "Te", "Te", "Te", "Te", "Cd", "Cd", "Cd", "Cd", "Te", "Te", "Te", "Te", "Zn", "Zn", "Zn", "Zn", "Zn", "Zn", "Zn", "Zn", "Zn", "Zn", "Zn", "Zn", "Ti", "Ti", "Ti", "Zn", "Zn", "Zn", "Zn", "Ti", "Ti", "Zn", "Zn", "Zn", "Zn", "Zn", "Zn", "Zn", "Zn", "Zn", "Zn", "Zn", "Ti", "Zn", "Ti", "Zn", "Ti", "Zn", "Ti", "Zn", "Ti", "Zn", "Zn", "Zn", "Zn", "Zn", "Zn", "Zn", "Zn", "Zn", "Zn", "Zn"], "cartesian_positions_angstrom": [[3.391, 3.968, -17.092], [1.598, 7.502, -17.064], [6.115, 3.095, -17.026], [6.994, 5.724, -17.043], [4.305, 6.603, -17.015], [0.714, 4.826, -16.985], [2.501, 1.253, -16.967], [7.868, 8.452, -16.947], [8.779, 2.198, -16.948], [5.181, 0.369, -16.882], [4.275, 2.356, -15.273], [3.245, 8.213, -15.222], [8.78, 6.634, -15.233], [5.08, 4.829, -15.184], [2.448, 5.706, -15.169], [6.175, 7.327, -15.163], [7.106, 1.39, -15.14], [1.64, 3.095, -15.139], [0.78, 0.392, -15.081], [7.868, 3.974, -15.006], [5.059, 0.383, -13.946], [1.472, 4.762, -12.794], [6.229, 4.181, -12.782], [2.619, 0.284, -12.684], [7.277, 8.668, -12.665], [2.274, 2.632, -11.047], [2.241, 6.893, -11.029], [6.736, 6.354, -11.02], [6.687, 2.03, -10.978], [4.481, 6.687, -9.327], [0.027, 2.248, -9.318], [4.449, 2.241, -9.277], [0.009, 6.699, -9.276], [-0.001, 0.013, -7.831], [0.005, 4.463, -7.824], [4.461, -0.02, -7.831], [4.473, 4.477, -7.819], [6.702, 8.936, -6.376], [6.702, 4.468, -6.376], [2.234, -0.0, -6.376], [2.234, 4.468, -6.376], [6.702, 6.702, -4.653], [6.702, 2.234, -4.653], [2.234, 6.702, -4.653], [2.234, 2.234, -4.653], [8.936, 6.702, -2.929], [-0.0, 2.234, -2.929], [4.468, 6.702, -2.929], [4.468, 2.234, -2.929], [0.0, 0.0, -1.464], [-0.0, 4.468, -1.464], [4.468, -0.0, -1.464], [4.468, 4.468, -1.464], [6.702, 8.936, -0.0], [6.702, 4.468, -0.0], [2.234, -0.0, -0.0], [2.234, 4.468, -0.0], [6.702, 6.702, 1.724], [6.702, 2.234, 1.724], [2.234, 6.702, 1.724], [2.234, 2.234, 1.724], [8.936, 6.702, 3.447], [-0.0, 2.234, 3.447], [4.468, 6.702, 3.447], [4.468, 2.234, 3.447], [0.0, 0.0, 4.912], [-0.0, 4.468, 4.912], [4.468, -0.0, 4.912], [4.468, 4.468, 4.912], [6.702, 8.936, 6.376], [6.702, 4.468, 6.376], [2.234, -0.0, 6.376], [2.234, 4.468, 6.376], [6.941, 6.688, 8.108], [6.486, 2.244, 8.105], [2.449, 6.7, 8.088], [2.035, 2.235, 8.092], [4.692, 7.37, 9.782], [8.726, 1.55, 9.789], [0.237, 6.226, 9.851], [4.254, 2.692, 9.854], [0.413, 3.746, 11.047], [4.094, 5.172, 11.045], [4.083, 0.939, 12.33], [0.429, 7.993, 12.331], [3.074, 7.246, 12.363], [1.443, 1.684, 12.369], [7.507, 2.573, 12.466], [5.933, 6.338, 12.473], [6.72, 8.928, 12.521], [5.101, 3.466, 12.531], [8.35, 5.462, 12.527], [2.253, 4.466, 12.535], [0.455, 3.564, 14.182], [4.051, 5.363, 14.185], [2.258, -0.005, 14.191], [4.894, 8.042, 14.22], [8.553, 0.885, 14.22], [3.175, 2.656, 14.249], [1.337, 6.274, 14.245], [5.839, 1.753, 14.335], [7.609, 7.174, 14.327], [6.724, 4.464, 14.378], [5.797, 6.261, 16.128], [4.912, 3.583, 16.142], [2.258, 4.466, 16.085], [1.373, 1.788, 16.089], [7.656, 2.664, 16.135], [6.728, -0.006, 16.144], [4.019, 0.869, 16.117], [3.142, 7.145, 16.09], [0.495, 8.051, 16.108], [8.544, 5.352, 16.13], [4.028, 5.377, 17.986], [6.729, 4.471, 17.967], [0.488, 3.578, 17.978], [3.146, 2.674, 17.968], [5.834, 1.77, 17.976], [8.524, 0.883, 17.987], [2.248, -0.012, 17.975], [4.931, 8.037, 17.986], [7.63, 7.141, 17.964], [1.366, 6.261, 17.983], [5.857, 6.256, 19.839], [4.939, 3.579, 19.79], [2.249, 4.469, 19.833], [1.388, 1.775, 19.833], [7.631, 2.684, 19.798], [6.741, -0.039, 19.858], [4.028, 0.868, 19.828], [3.134, 7.17, 19.86], [0.466, 8.033, 19.877], [8.513, 5.381, 19.858]]}, "structure_relaxed_in_r2scan": {"lattice_angstrom": [[8.936, 0.0, 0.0], [0.0, 8.936, 0.0], [2.431, -2.156, 38.736]], "species": ["Ti", "Ti", "Zn", "Ti", "Zn", "Zn", "Zn", "Zn", "Ti", "Ti", "Zn", "Zn", "Zn", "Zn", "Zn", "Zn", "Zn", "Zn", "Zn", "Zn", "Zn", "Te", "Te", "Te", "Te", "Cd", "Cd", "Cd", "Cd", "Te", "Te", "Te", "Te", "Zn", "Zn", "Zn", "Zn", "Te", "Te", "Te", "Te", "Cd", "Cd", "Cd", "Cd", "Te", "Te", "Te", "Te", "Zn", "Zn", "Zn", "Zn", "Te", "Te", "Te", "Te", "Cd", "Cd", "Cd", "Cd", "Te", "Te", "Te", "Te", "Zn", "Zn", "Zn", "Zn", "Te", "Te", "Te", "Te", "Cd", "Cd", "Cd", "Cd", "Te", "Te", "Te", "Te", "Zn", "Zn", "Zn", "Zn", "Zn", "Zn", "Zn", "Zn", "Zn", "Zn", "Zn", "Zn", "Ti", "Ti", "Ti", "Zn", "Zn", "Zn", "Zn", "Ti", "Ti", "Zn", "Zn", "Zn", "Zn", "Zn", "Zn", "Zn", "Zn", "Zn", "Zn", "Zn", "Ti", "Zn", "Ti", "Zn", "Ti", "Zn", "Ti", "Zn", "Ti", "Zn", "Zn", "Zn", "Zn", "Zn", "Zn", "Zn", "Zn", "Zn", "Zn", "Zn"], "cartesian_positions_angstrom": [[3.393, 3.96, -17.102], [1.581, 7.496, -17.07], [6.111, 3.068, -17.065], [7.0, 5.689, -17.06], [4.295, 6.594, -17.082], [0.717, 4.819, -17.05], [2.517, 1.246, -17.013], [7.855, 8.438, -17.001], [8.781, 2.181, -16.952], [5.188, 0.38, -16.849], [4.293, 2.359, -15.273], [3.249, 8.195, -15.245], [8.748, 6.616, -15.266], [5.086, 4.831, -15.187], [2.414, 5.704, -15.174], [6.155, 7.315, -15.216], [7.142, 1.342, -15.109], [1.637, 3.099, -15.149], [0.812, 0.391, -15.072], [7.878, 3.933, -14.991], [5.047, 0.331, -13.95], [1.478, 4.762, -12.77], [6.236, 4.193, -12.775], [2.602, 0.278, -12.677], [7.259, 8.739, -12.612], [2.282, 2.638, -11.077], [2.244, 6.891, -11.046], [6.734, 6.381, -11.058], [6.691, 2.068, -10.954], [4.485, 6.69, -9.335], [0.044, 2.255, -9.315], [4.44, 2.244, -9.275], [0.004, 6.706, -9.291], [-0.003, 0.015, -7.848], [0.005, 4.47, -7.839], [4.459, -0.018, -7.845], [4.471, 4.482, -7.833], [6.702, 8.936, -6.376], [6.702, 4.468, -6.376], [2.234, 0.0, -6.376], [2.234, 4.468, -6.376], [6.702, 6.702, -4.653], [6.702, 2.234, -4.653], [2.234, 6.702, -4.653], [2.234, 2.234, -4.653], [8.936, 6.702, -2.929], [0.0, 2.234, -2.929], [4.468, 6.702, -2.929], [4.468, 2.234, -2.929], [0.0, 0.0, -1.464], [0.0, 4.468, -1.464], [4.468, 0.0, -1.464], [4.468, 4.468, -1.464], [6.702, 8.936, 0.0], [6.702, 4.468, 0.0], [2.234, 0.0, 0.0], [2.234, 4.468, 0.0], [6.702, 6.702, 1.724], [6.702, 2.234, 1.724], [2.234, 6.702, 1.724], [2.234, 2.234, 1.724], [8.936, 6.702, 3.447], [0.0, 2.234, 3.447], [4.468, 6.702, 3.447], [4.468, 2.234, 3.447], [0.0, 0.0, 4.912], [0.0, 4.468, 4.912], [4.468, 0.0, 4.912], [4.468, 4.468, 4.912], [6.702, 8.936, 6.376], [6.702, 4.468, 6.376], [2.234, 0.0, 6.376], [2.234, 4.468, 6.376], [6.921, 6.682, 8.125], [6.5, 2.252, 8.124], [2.411, 6.694, 8.085], [2.071, 2.241, 8.088], [4.64, 7.34, 9.731], [8.774, 1.586, 9.735], [0.222, 6.258, 9.864], [4.265, 2.666, 9.866], [0.341, 3.75, 11.084], [4.169, 5.173, 11.085], [4.047, 0.955, 12.33], [0.467, 7.978, 12.33], [3.104, 7.254, 12.366], [1.416, 1.674, 12.368], [7.489, 2.558, 12.505], [5.955, 6.36, 12.514], [6.724, 8.93, 12.544], [5.083, 3.443, 12.564], [8.365, 5.484, 12.558], [2.256, 4.46, 12.529], [0.453, 3.556, 14.144], [4.057, 5.365, 14.148], [2.26, -0.001, 14.192], [4.899, 8.035, 14.256], [8.548, 0.892, 14.257], [3.162, 2.665, 14.268], [1.352, 6.262, 14.255], [5.816, 1.726, 14.348], [7.635, 7.201, 14.339], [6.725, 4.462, 14.401], [5.796, 6.272, 16.125], [4.893, 3.575, 16.142], [2.257, 4.467, 16.089], [1.363, 1.783, 16.096], [7.656, 2.653, 16.136], [6.731, -0.006, 16.166], [4.007, 0.875, 16.137], [3.15, 7.144, 16.094], [0.506, 8.046, 16.126], [8.56, 5.352, 16.126], [4.026, 5.385, 17.992], [6.729, 4.472, 17.965], [0.486, 3.577, 17.991], [3.138, 2.669, 17.976], [5.826, 1.77, 17.985], [8.526, 0.872, 17.995], [2.246, -0.018, 17.984], [4.926, 8.039, 17.991], [7.634, 7.13, 17.962], [1.372, 6.259, 17.988], [5.855, 6.268, 19.855], [4.929, 3.581, 19.801], [2.252, 4.47, 19.831], [1.38, 1.764, 19.836], [7.63, 2.681, 19.803], [6.733, -0.046, 19.854], [4.02, 0.87, 19.832], [3.132, 7.17, 19.863], [0.468, 8.024, 19.883], [8.511, 5.381, 19.872]]}}], "notes_on_the_results": {"notes": ["the search could add or remove atoms at the chemical potentials given, as if from a reservoir, and the interface energy includes what that gained; had the two crystals been their only source, with pure elements left over or the alloy's proportions shifted, the same cells would give 1.01 J/m², or less if those elements reacted in turn", "along (001) this ordered alloy is a stack of pure planes, and the search tried only three of each face's four endings, so which parent compound's layer meets the contact, and a surplus of up to a plane, may come from that limit or from only a slight preference"]}, "run_times": ["structure search with the learned potential PET-MAD (133 atoms): 889 s on 16 vCPUs (AMD EPYC).", "r²SCAN relaxation of a contact's cell in our DFT code (133 atoms): 119 s on 16 vCPUs (AMD EPYC).", "r²SCAN single point of a contact's cell in our DFT code (133 atoms): 103 s on 32 vCPUs (AMD EPYC).", "r²SCAN single point of the bulk semiconductor in our DFT code (4 atoms): 4 s on 16 vCPUs (AMD EPYC).", "r²SCAN single points of the bulk references in our DFT code, 2 runs (4 atoms): 5 to 7 s each on 8 vCPUs (AMD EPYC, Intel Xeon).", "r²SCAN single points of the bulk references in our DFT code, 4 runs (2 to 3 atoms): 4 to 6 s each on 16 vCPUs (AMD EPYC)."]}